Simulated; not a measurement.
{"formula": "YSc4Mg15", "space_group": "P4/mmm", "property": "magnetic ground state among collinear orders", "method": {"name": "r²SCAN", "program": "dft", "known_error": "On metals with no moment on V to Ni or in an f shell in our tests, it told rightly whether a magnet has a net moment or is an antiferromagnet in 4 of 7, gave moments to 7 of 18 that have no magnetic order, and made weak magnets' moments several times too large. Its competing phases and elements may have used any of our builds. Put on one zero, their energies agreed within 0.13 meV per atom in nine of ten, but about one magnetic run in fifty ended in another state."}, "notes": ["The moments are spins alone, and a site's is that within a sphere whose radius is about 0.4 of its atom's shortest bond.", "A label such as Sc1 counts that element's sites, in the structure's order."], "caution": "Some of these results are doubtful; see the notes after them.", "values": {"magnetic_order": "antiferromagnetic", "kind_of_order_is_decided_in_this_method": true, "net_moment_μB_per_formula_unit": 0.0, "site_moments_μB": {"Y": [0.34, -0.34], "Sc1": [0.54, -0.54], "Sc2": [0.51, -0.51]}, "list_of_orders": [{"order": "spins opposed in none of the Sc2–Sc2 pairs at 4.36 Å and all of the Sc1–Sc2 pairs at 4.38 Å", "energy_meV_per_magnetic_atom": -16.6}, {"order": "the ground state's order (spins opposed in all of the Sc2–Sc2 pairs at 4.36 Å and all of the Sc1–Sc2 pairs at 4.38 Å)", "energy_meV_per_magnetic_atom": -14.0}, {"order": "parallel spins (no moment on Y and 0.1 μB on Sc)", "energy_meV_per_magnetic_atom": 0}]}, "structure": {"cell": {"a": 4.582, "c": 22.285}, "sites": [["Y", "1a", 0, 0, 0], ["Sc", "2g", 0, 0, 0.2054], ["Sc", "2g", 0, 0, 0.4022], ["Mg", "1c", 0.5, 0.5, 0], ["Mg", "2e", 0, 0.5, 0.5], ["Mg", "2h", 0.5, 0.5, 0.2056], ["Mg", "2h", 0.5, 0.5, 0.4019], ["Mg", "4i", 0, 0.5, 0.1061], ["Mg", "4i", 0, 0.5, 0.3038]], "relaxed_in": "r²SCAN", "starting_structure": "a calculated one from the Alexandria database"}, "ground_state": {"method": "r²SCAN", "program": "dft", "energy_above_hull_meV_per_atom": 8}, "notes_on_the_results": {"notes": ["By their coarse meshes of k-points, the list's energies can be several meV off.", "Spins are opposed in all of the Sc2–Sc2 pairs at 4.36 Å and in all of the Sc1–Sc2 pairs at 4.38 Å. Only some starts reach its moments, and DFT often gives such a metal moments that the real one lacks, so this one's may not be real.", "This is the lowest state found from 35 collinear starts. The list's distances and energies, per Y or Sc atom, are from rougher runs with fewer k-points, on one structure close to the final one. With the two compared states relaxed and with the full k-points, this state lies 11.4 meV per Y or Sc atom below the state without moments. The order that is lowest in the list ends 1.8 meV per Y or Sc atom above this one."]}}